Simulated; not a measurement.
{"formula": "KUNbO6", "space_group": "Pnma", "property": "orbital make-up of the electronic states", "method": {"name": "r²SCAN, with Löwdin's projections of the states", "program": "our DFT code", "known_error": "In our tests on 61 crystals, our DFT code and VASP agreed within 0.05 eV on a centre and 1 point on a share nine times in ten, but another choice of orbitals often changes a share by 10 to 60% of itself, and typically moves a centre by 0.1 eV, or by 0.3 for an early metal's d and 0.7 for a metal's p."}, "notes": ["Our DFT code projects the states on free atoms' orbitals, made orthogonal by Löwdin's method, and our own script averages over energy, so counts and shares are approximate.", "A shell's centre is the mean energy of the middle 80% of its filled states, over all its element's atoms, and its marks are the means around their 10% and 90% points. Its count includes its share of the bonds, so a formally empty shell has one too.", "What a shell has below the lowest energy that is counted, as in the 2s bands of N, O and F, is left out, so its count can be short.", "Energies are from the valence-band top, and states are counted down to −12 eV, or −17 for K 3p. A shell may have gaps between its marks, so its centre is a mean and needn't be a level. Weight in a distant band can pull a mark far out, and the centre too.", "In reality the 5f states of U are much changed by spin–orbit coupling and by correlation, which are left out, so their figures are only a rough guide.", "The shares of the highest filled and the lowest empty state are means over any states that are degenerate with them. Those within 0.3 eV can differ, since a flatter band nearby can outweigh that state.", "The rest of the states lies in shells that aren't named, such as most elements' outer s, or in no orbital, as between the atoms. Most metals' empty p shells aren't projected on, so their neighbours' counts and shares take in part of that weight.", "The d shell of U is wide enough to take in part of the neighbours' states, so its weight in the filled states can be too high.", "The remaining notes are on the crystal's structure and ground state.", "Where empty 5f levels set the gap, that in r²SCAN can be far narrower than a hybrid functional's, and we haven't tested it against measurement.", "With spin–orbit coupling a gap in r²SCAN is usually too narrow, so it needn't be nearer the real one than the gap without."], "caution": "The crystal's structure or ground state is in some doubt; see the notes after the results.", "values": {"filled_shells": {"K 3p": {"electrons_per_atom": 6.0, "centre_eV": -11.28, "lower_mark_eV": -11.7, "upper_mark_eV": -11.0}, "U 6d": {"electrons_per_atom": 1.6, "centre_eV": -3.28, "lower_mark_eV": -4.3, "upper_mark_eV": -2.0}, "U 5f": {"electrons_per_atom": 2.5, "centre_eV": -1.8, "lower_mark_eV": -3.1, "upper_mark_eV": -0.5}, "Nb 4d": {"electrons_per_atom": 2.5, "centre_eV": -3.63, "lower_mark_eV": -4.8, "upper_mark_eV": -1.6}, "O 2p": {"electrons_per_atom": 4.7, "centre_eV": -2.21, "lower_mark_eV": -4.1, "upper_mark_eV": -0.6}}, "shares_within_0.3_eV_of_the_valence_band_top_percent": {"O 2p": 76, "U 5f": 16, "Nb 4d": 1, "the rest": 7}, "shares_within_0.3_eV_of_the_conduction_band_bottom_percent": {"U 5f": 94, "O 2p": 3, "Nb 4d": 2, "the rest": 1}, "shares_of_the_highest_filled_state_percent": {"O 2p": 71, "U 5f": 20, "the rest": 9}, "shares_of_the_lowest_empty_state_percent": {"U 5f": 95, "Nb 4d": 3, "O 2p": 2}}, "structure": {"cell": {"a": 10.302, "b": 7.579, "c": 13.444}, "sites": [["K", "8d", 0.1427, 0.0084, 0.0588], ["U", "4c", 0.1469, 0.25, 0.7765], ["U", "4c", 0.3151, 0.25, 0.2994], ["Nb", "8d", 0.047, 0.0006, 0.3917], ["O", "4c", 0.0467, 0.25, 0.8894], ["O", "4c", 0.1034, 0.25, 0.3841], ["O", "4c", 0.2171, 0.25, 0.1876], ["O", "4c", 0.2546, 0.25, 0.6698], ["O", "4c", 0.4122, 0.25, 0.4144], ["O", "4c", 0.4816, 0.25, 0.8572], ["O", "8d", 0.058, 0.532, 0.7323], ["O", "8d", 0.107, 0.5492, 0.528], ["O", "8d", 0.2319, 0.5296, 0.3438]], "relaxed_in": "r²SCAN", "starting_structure": "a calculated one from the Materials Project"}, "ground_state": {"method": "r²SCAN", "program": "our DFT code", "energy_above_hull_meV_per_atom": 0, "magnetic_order": "none"}, "notes_on_the_results": {"notes": ["The highest energy at which K 3p holds most of the states is −10.88 eV, and the next band begins 5.50 eV above that.", "The remaining notes are on the crystal's structure and ground state.", "The ground state's band edges weren't searched for again with spin–orbit coupling, so its gap with that may be too wide."]}, "run_times": {"this_property": ["Our DFT code, r²SCAN single point with density of states (72 atoms, 36 k-points, 240-point k-mesh for the density of states): 6.1 min on 16 vCPUs (AMD EPYC)."]}}